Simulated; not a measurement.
{"series": "Core levels after adsorption of C4F8 on hydroxylated crystalline oxides", "what_changes": "the oxide", "about": "These values are gathered from the members' own records, and the series may have further members that aren't given here. A pair of members is compared in the methods that have both. The methods disagree on it if two put it in opposite orders, each by more than any stated margin, and it's otherwise too close to tell if one is within that margin. Signs are counted likewise. A percentage is null where the mean size is within the margin. Agreement between methods doesn't show that they're right.", "quantities": [{"quantity": "F 1s binding energy from the clean face's vacuum level, in eV", "methods_and_checks": ["Plane-wave PAW DFT in VASP 6.6.1, as the difference of total energies with and without a core hole, corrected on a surface for the hole's periodic images. Each functional takes the same structure, which r²SCAN+rVV10 in our DFT code relaxed, mostly from a learned potential's proposal. Each element's binding energies are tied to one measured line, so the functionals' agreement on their size shows little, and it's their changes between members that test them. The runs have a frozen core, and on our test molecules r²SCAN's 2p shifts of Al, Si, P and S were on average 6 to 7% larger than all-electron PySCF's, by up to 0.6 eV, and some metals' were off by as large a share or more. A small shift whose initial- and final-state parts nearly cancel can be off by a larger one. A member with unlike atoms of an element gives the sort that its note names. Unless the quantity names an element, that atom can be of another element from one member to the next, as the one that binds comes first. Outside metals each face has its own zero, its vacuum level, so a change of binding energy between faces includes that of their potentials, and spectra wouldn't show it as it stands. Members can differ in their site and coverage, and their own records have the known errors."], "members": [{"member": "hydroxylated monoclinic ZrO₂(-111), with 4.5 bridging OH per nm²", "note": "1s of F in C4F8, bonded to C, and to Zr of the surface; its sort is unchecked against measurements", "r²SCAN": 693.95, "HSE06": 694.0, "PBEsol": 693.81}, {"member": "hydroxylated monoclinic HfO₂(-111), with 2.3 terminal OH and 2.3 bridging OH per nm²", "note": "1s of F in C4F8, bonded to C, and to Hf of the surface; its sort is unchecked against measurements", "r²SCAN": 694.07, "HSE06": 694.11, "PBEsol": 693.93}], "agreement": {"margin": 0.1, "all methods": {"on_each_member's_sign": {"agree": 2, "disagree": 0}, "on_each_pair's_order": {"agree": 1, "disagree": 0}}, "HSE06 against r²SCAN": {"on_each_member's_sign": {"agree": 2, "disagree": 0}, "on_each_pair's_order": {"agree": 1, "disagree": 0}, "mean_difference": 0.045, "mean_absolute_difference_as_percent_of_the_mean_size": 0.0, "mean_absolute_difference_in_changes_between_members_as_percent_of_their_mean_size": 8.3}, "PBEsol against r²SCAN": {"on_each_member's_sign": {"agree": 2, "disagree": 0}, "on_each_pair's_order": {"agree": 1, "disagree": 0}, "mean_difference": -0.14, "mean_absolute_difference_as_percent_of_the_mean_size": 0.0, "mean_absolute_difference_in_changes_between_members_as_percent_of_their_mean_size": 0.0}}}, {"quantity": "shift from free C4F8's F bonded to C, in eV", "methods_and_checks": ["Plane-wave PAW DFT in VASP 6.6.1, as the difference of total energies with and without a core hole, corrected on a surface for the hole's periodic images. Each functional takes the same structure, which r²SCAN+rVV10 in our DFT code relaxed, mostly from a learned potential's proposal. Each element's binding energies are tied to one measured line, so the functionals' agreement on their size shows little, and it's their changes between members that test them. The runs have a frozen core, and on our test molecules r²SCAN's 2p shifts of Al, Si, P and S were on average 6 to 7% larger than all-electron PySCF's, by up to 0.6 eV, and some metals' were off by as large a share or more. A small shift whose initial- and final-state parts nearly cancel can be off by a larger one. A member with unlike atoms of an element gives the sort that its note names. Unless the quantity names an element, that atom can be of another element from one member to the next, as the one that binds comes first. Outside metals each face has its own zero, its vacuum level, so a change of binding energy between faces includes that of their potentials, and spectra wouldn't show it as it stands. Members can differ in their site and coverage, and their own records have the known errors."], "members": [{"member": "hydroxylated monoclinic ZrO₂(-111), with 4.5 bridging OH per nm²", "note": "1s of F in C4F8, bonded to C, and to Zr of the surface; counted from free C4F8's F bonded to C; its sort is unchecked against measurements", "r²SCAN": -0.78, "HSE06": -0.77, "PBEsol": -0.88}, {"member": "hydroxylated monoclinic HfO₂(-111), with 2.3 terminal OH and 2.3 bridging OH per nm²", "note": "1s of F in C4F8, bonded to C, and to Hf of the surface; counted from free C4F8's F bonded to C; its sort is unchecked against measurements", "r²SCAN": -0.65, "HSE06": -0.64, "PBEsol": -0.75}], "agreement": {"margin": 0.1, "all methods": {"on_each_member's_sign": {"agree": 2, "disagree": 0}, "on_each_pair's_order": {"agree": 1, "disagree": 0}}, "HSE06 against r²SCAN": {"on_each_member's_sign": {"agree": 2, "disagree": 0}, "on_each_pair's_order": {"agree": 1, "disagree": 0}, "mean_difference": 0.01, "mean_absolute_difference_as_percent_of_the_mean_size": 1.4, "mean_absolute_difference_in_changes_between_members_as_percent_of_their_mean_size": 0.0}, "PBEsol against r²SCAN": {"on_each_member's_sign": {"agree": 2, "disagree": 0}, "on_each_pair's_order": {"agree": 1, "disagree": 0}, "mean_difference": -0.1, "mean_absolute_difference_as_percent_of_the_mean_size": 14.0, "mean_absolute_difference_in_changes_between_members_as_percent_of_their_mean_size": 0.0}}}, {"quantity": "C 1s binding energy from the clean face's vacuum level, in eV", "methods_and_checks": ["Plane-wave PAW DFT in VASP 6.6.1, as the difference of total energies with and without a core hole, corrected on a surface for the hole's periodic images. Each functional takes the same structure, which r²SCAN+rVV10 in our DFT code relaxed, mostly from a learned potential's proposal. Each element's binding energies are tied to one measured line, so the functionals' agreement on their size shows little, and it's their changes between members that test them. The runs have a frozen core, and on our test molecules r²SCAN's 2p shifts of Al, Si, P and S were on average 6 to 7% larger than all-electron PySCF's, by up to 0.6 eV, and some metals' were off by as large a share or more. A small shift whose initial- and final-state parts nearly cancel can be off by a larger one. A member with unlike atoms of an element gives the sort that its note names. Unless the quantity names an element, that atom can be of another element from one member to the next, as the one that binds comes first. Outside metals each face has its own zero, its vacuum level, so a change of binding energy between faces includes that of their potentials, and spectra wouldn't show it as it stands. Members can differ in their site and coverage, and their own records have the known errors."], "members": [{"member": "hydroxylated monoclinic ZrO₂(-111), with 4.5 bridging OH per nm²", "note": "1s of C in C4F8, bonded to 2 F and 2 C; its sort is unchecked against measurements", "r²SCAN": 296.52, "HSE06": 296.8, "PBEsol": 296.34}, {"member": "hydroxylated monoclinic HfO₂(-111), with 2.3 terminal OH and 2.3 bridging OH per nm²", "note": "1s of C in C4F8, bonded to 2 F and 2 C; its sort is unchecked against measurements", "r²SCAN": 296.63, "HSE06": 296.89, "PBEsol": 296.44}], "agreement": {"margin": 0.1, "all methods": {"on_each_member's_sign": {"agree": 2, "disagree": 0}, "on_each_pair's_order": {"agree": 0, "disagree": 0, "too_close_to_tell": 1}}, "HSE06 against r²SCAN": {"on_each_member's_sign": {"agree": 2, "disagree": 0}, "on_each_pair's_order": {"agree": 0, "disagree": 0, "too_close_to_tell": 1}, "mean_difference": 0.27, "mean_absolute_difference_as_percent_of_the_mean_size": 0.1, "mean_absolute_difference_in_changes_between_members_as_percent_of_their_mean_size": 18.2}, "PBEsol against r²SCAN": {"on_each_member's_sign": {"agree": 2, "disagree": 0}, "on_each_pair's_order": {"agree": 0, "disagree": 0, "too_close_to_tell": 1}, "mean_difference": -0.185, "mean_absolute_difference_as_percent_of_the_mean_size": 0.1, "mean_absolute_difference_in_changes_between_members_as_percent_of_their_mean_size": 9.1}}}, {"quantity": "shift from free C4F8's C bonded to 2 F and 2 C, in eV", "methods_and_checks": ["Plane-wave PAW DFT in VASP 6.6.1, as the difference of total energies with and without a core hole, corrected on a surface for the hole's periodic images. Each functional takes the same structure, which r²SCAN+rVV10 in our DFT code relaxed, mostly from a learned potential's proposal. Each element's binding energies are tied to one measured line, so the functionals' agreement on their size shows little, and it's their changes between members that test them. The runs have a frozen core, and on our test molecules r²SCAN's 2p shifts of Al, Si, P and S were on average 6 to 7% larger than all-electron PySCF's, by up to 0.6 eV, and some metals' were off by as large a share or more. A small shift whose initial- and final-state parts nearly cancel can be off by a larger one. A member with unlike atoms of an element gives the sort that its note names. Unless the quantity names an element, that atom can be of another element from one member to the next, as the one that binds comes first. Outside metals each face has its own zero, its vacuum level, so a change of binding energy between faces includes that of their potentials, and spectra wouldn't show it as it stands. Members can differ in their site and coverage, and their own records have the known errors."], "members": [{"member": "hydroxylated monoclinic ZrO₂(-111), with 4.5 bridging OH per nm²", "note": "1s of C in C4F8, bonded to 2 F and 2 C; counted from free C4F8's C bonded to 2 F and 2 C; its sort is unchecked against measurements", "r²SCAN": -0.57, "HSE06": -0.55, "PBEsol": -0.63}, {"member": "hydroxylated monoclinic HfO₂(-111), with 2.3 terminal OH and 2.3 bridging OH per nm²", "note": "1s of C in C4F8, bonded to 2 F and 2 C; counted from free C4F8's C bonded to 2 F and 2 C; its sort is unchecked against measurements", "r²SCAN": -0.47, "HSE06": -0.45, "PBEsol": -0.54}], "agreement": {"margin": 0.1, "all methods": {"on_each_member's_sign": {"agree": 2, "disagree": 0}, "on_each_pair's_order": {"agree": 0, "disagree": 0, "too_close_to_tell": 1}}, "HSE06 against r²SCAN": {"on_each_member's_sign": {"agree": 2, "disagree": 0}, "on_each_pair's_order": {"agree": 0, "disagree": 0, "too_close_to_tell": 1}, "mean_difference": 0.02, "mean_absolute_difference_as_percent_of_the_mean_size": 3.8, "mean_absolute_difference_in_changes_between_members_as_percent_of_their_mean_size": null}, "PBEsol against r²SCAN": {"on_each_member's_sign": {"agree": 2, "disagree": 0}, "on_each_pair's_order": {"agree": 0, "disagree": 0, "too_close_to_tell": 1}, "mean_difference": -0.065, "mean_absolute_difference_as_percent_of_the_mean_size": 12.5, "mean_absolute_difference_in_changes_between_members_as_percent_of_their_mean_size": null}}}, {"quantity": "shift from the substrate's own line, of a surface atom that the species has changed, in eV", "methods_and_checks": ["Plane-wave PAW DFT in VASP 6.6.1, as the difference of total energies with and without a core hole, corrected on a surface for the hole's periodic images. Each functional takes the same structure, which r²SCAN+rVV10 in our DFT code relaxed, mostly from a learned potential's proposal. Each element's binding energies are tied to one measured line, so the functionals' agreement on their size shows little, and it's their changes between members that test them. The runs have a frozen core, and on our test molecules r²SCAN's 2p shifts of Al, Si, P and S were on average 6 to 7% larger than all-electron PySCF's, by up to 0.6 eV, and some metals' were off by as large a share or more. A small shift whose initial- and final-state parts nearly cancel can be off by a larger one. A member with unlike atoms of an element gives the sort that its note names. Unless the quantity names an element, that atom can be of another element from one member to the next, as the one that binds comes first. Outside metals each face has its own zero, its vacuum level, so a change of binding energy between faces includes that of their potentials, and spectra wouldn't show it as it stands. Members can differ in their site and coverage, and their own records have the known errors."], "members": [{"member": "hydroxylated monoclinic ZrO₂(-111), with 4.5 bridging OH per nm²", "note": "3d5/2 of surface Zr bonded to 6 O, and to F of the species; its sort is unchecked against measurements", "r²SCAN": -0.23, "HSE06": -0.23, "PBEsol": -0.2}, {"member": "hydroxylated monoclinic HfO₂(-111), with 2.3 terminal OH and 2.3 bridging OH per nm²", "note": "4f7/2 of surface Hf bonded to 6 O, and to F of the species; its sort is unchecked against measurements", "r²SCAN": 0.19, "HSE06": 0.22, "PBEsol": 0.19}], "agreement": {"margin": 0.1, "all methods": {"on_each_member's_sign": {"agree": 2, "disagree": 0}, "on_each_pair's_order": {"agree": 1, "disagree": 0}}, "HSE06 against r²SCAN": {"on_each_member's_sign": {"agree": 2, "disagree": 0}, "on_each_pair's_order": {"agree": 1, "disagree": 0}, "mean_difference": 0.015, "mean_absolute_difference_as_percent_of_the_mean_size": 7.1, "mean_absolute_difference_in_changes_between_members_as_percent_of_their_mean_size": 7.1}, "PBEsol against r²SCAN": {"on_each_member's_sign": {"agree": 2, "disagree": 0}, "on_each_pair's_order": {"agree": 1, "disagree": 0}, "mean_difference": 0.015, "mean_absolute_difference_as_percent_of_the_mean_size": 7.1, "mean_absolute_difference_in_changes_between_members_as_percent_of_their_mean_size": 7.1}}}]}